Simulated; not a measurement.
{"formula": "CaIrO3", "space_group": "P6_322", "property": "magnetic moments under pressure", "method": {"name": "r²SCAN, from cells of slightly less and more volume with the shape and atoms relaxed, at 0 K", "program": "dft", "known_error": "In our tests of r²SCAN on three strongly magnetic metals, the net moment's fall with pressure was within 12% of the measured one in two of them, but three times too small in YFe₂, and in 29 crystals whose d ln m/d ln V was 1 or more, another meta-GGA found no magnetic order in half, and typically differed by a factor of two in the rest."}, "notes": ["The values leave out spin–orbit coupling.", "The remaining notes are on the crystal's structure and ground state.", "Without a U, r²SCAN can turn an insulating oxide or halide with moments into a metal.", "r²SCAN can give a metal moments that are too large, or that the real one lacks, and can choose the wrong order."], "caution": "The crystal's structure or ground state is in some doubt; see the notes after the results.", "structure": {"cell": {"a": 5.49, "c": 5.179}, "sites": [["Ca", "2c", "1/3", "2/3", 0.25], ["Ir", "2b", 0, 0, 0.25], ["O", "6g", 0.7167, 0, 0]], "relaxed_in": "r²SCAN", "starting_structure": "a calculated one from the Alexandria database"}, "values": {"log_moment_slope_with_log_volume": 0.45, "hydrostatic_bulk_modulus_GPa": 110}, "measured": ["Measured on CaIrO3 (Cmcm): bulk modulus 181 GPa (single crystal, single-crystal compression to 8 GPa).", "Measured on CaIrO3 (Cmcm): bulk modulus 180.2 GPa (powder, in situ x-ray diffraction under pressure)."], "ground_state": {"method": "r²SCAN", "program": "dft", "energy_above_hull_meV_per_atom": 84, "magnetic_order": "ferromagnetic", "kind_of_order_is_decided_in_this_method": false}, "notes_on_the_results": {"notes": ["With 2% less and more volume (steps of 0.02 in ln V), and the shape and atoms relaxed, in the same magnetic order, the pressure changes by +2.32 and −2.10 GPa, which is a bulk modulus of 110 GPa. Each 1% of volume changes a by 0.44% and c by 0.13%.", "The integral of the spin density's size, which is 0.10 μB per atom, changes by −1.16% when squeezed and by +0.63% when stretched, so d ln m/d ln V is 0.45. The net moment changes by −0.006 and +0.003 μB per formula unit.", "The remaining notes are on the crystal's structure and ground state.", "The crystal lies 84 meV per atom above another structure of this formula, a measured one (COD 9010357) in space group Cmcm.", "The magnetic order is undecided, since the lowest states are too close to rank with confidence.", "The Ir ions lie on a symmetry axis and, by a rough count from the net moment, may have their d level partly filled, and no run started from a Jahn–Teller distortion that alternates from ion to ion. So r²SCAN could have missed a gap that needs such a distortion, or an order of the orbitals or charges.", "The moments vanish in a run with spin–orbit coupling, so the magnetic order that is given may exist only without it."]}, "run_times": {"this_property": ["r²SCAN relaxation in a fixed cell, 5 runs (10 atoms, 810 k-points, spin-polarised): from 15 s (1 step) to 29 s (3 steps) on 16 vCPUs (AMD EPYC), summing to 1.7 min."]}}